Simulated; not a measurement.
{"formula": "SrLaAsSe", "space_group": "R3m", "property": "core-level binding energy in X-ray photoemission", "of": {"line": "Se 3d5/2"}, "method": {"name": "HSE06 without the valence electrons' spin–orbit coupling, with a core electron taken out of one atom in a supercell of 48 atoms, and the valence electrons relaxed (ΔSCF)", "program": "dft", "known_error": "In our tests without moments, this calculation in HSE06 put 15 measured lines of elements past Ti too low by 0.4 to 2.8 eV, so only differences between one element's crystals should be set against measurements."}, "notes": ["The hole leaves the supercell charged. The DFT code adds 0.24 eV for its periodic images, with the electrons' permittivity of 7.0 to 8.1 that it gives in r²SCAN.", "Counted from the valence band's top, an energy tells as much of that top as of the atom's charge, and a spectrum that is counted from the Fermi level would lie higher.", "The energies are the calculation's own, with no measured line to set their scale. In the supercell, the DFT code's search for a lower state of the electrons was off. Satellites, vibrations and surfaces are left out.", "The remaining notes are on the crystal's structure and ground state.", "The gap in r²SCAN+rVV10 is typically 20 to 30% too narrow, by our tests."], "values": {"binding_energy_from_the_valence_band_top_eV": 52.57, "counted_from": "the valence band's top"}, "structure": {"cell": {"a": 4.402, "c": 21.583}, "sites": [["Sr", "3a", 0, 0, 0], ["La", "3a", 0, 0, 0.4933], ["As", "3a", 0, 0, 0.753], ["Se", "3a", 0, 0, 0.2456]], "relaxed_in": "r²SCAN+rVV10", "starting_structure": "a calculated one from the Alexandria database"}, "ground_state": {"method": "r²SCAN+rVV10", "program": "dft", "energy_above_hull_meV_per_atom": 65, "magnetic_order": "none"}, "notes_on_the_results": {"notes": ["The same calculation in plain r²SCAN gives 53.73 eV. Part of that difference is the core's own, and alike in all of the element's crystals."]}, "run_times": {"this_property": ["HSE06 single point (4 atoms, 96 k-points): 18 s on 16 vCPUs (Intel Xeon).", "r²SCAN DFPT permittivity and Born charges with their ground state (4 atoms, 256 k-points, further k-points of its own for the field's response): 61 s on 4 vCPUs (AMD EPYC).", "pydefect, image-charge correction: 3 s on 4 vCPUs (AMD EPYC).", "HSE06 ΔSCF core-level binding energy from a ground state and a spin-polarised core-hole run (48 atoms, 8 k-points): 73 min on 32 vCPUs (Intel Xeon).", "r²SCAN+rVV10 single point (4 atoms, 96 k-points): 15 s on 4 vCPUs (Intel Xeon).", "r²SCAN single point (4 atoms, 96 k-points): 9 s on 4 vCPUs (AMD EPYC).", "r²SCAN ΔSCF core-level binding energy from a ground state and a spin-polarised core-hole run (48 atoms, 8 k-points): 4.3 min on 16 vCPUs (Intel Xeon).", "Together these used 40 vCPU-hours."]}}